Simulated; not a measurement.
{"formula": "GdCuAs2", "space_group": "P4/nmm", "property": "orbital make-up of the electronic states", "method": {"name": "r²SCAN, with Löwdin's projections of the states", "program": "our DFT code", "known_error": "In our tests on 61 crystals, our DFT code and VASP agreed within 0.05 eV on a centre and 1 point on a share nine times in ten, but another choice of orbitals often changes a share by 10 to 60% of itself, and typically moves a centre by 0.1 eV, or by 0.3 for an early metal's d and 0.7 for a metal's p."}, "notes": ["Our DFT code projects the states on free atoms' orbitals, made orthogonal by Löwdin's method, and our own script averages over energy, so counts and shares are approximate.", "A shell's centre is the mean energy of the middle 80% of its filled states, over all its element's atoms, and its marks are the means around their 10% and 90% points. Its count includes its share of the bonds, so a formally empty shell has one too.", "r²SCAN puts Gd's filled 4f states about 3 eV too high, and its empty ones too low.", "Energies are from the Fermi level, and states are counted down to −12 eV, or −17 for Gd 5d, As 4s and As 4p. A shell may have gaps between its marks, so its centre is a mean and needn't be a level. Weight in a distant band can pull a mark far out, and the centre too.", "Densities of states are of both spins, and are converged to about 5%, except beside narrow peaks and in dips. Those at the Fermi level are averaged over about 0.1 eV, so beside a steep edge they take in its tail.", "The rest of the states lies in shells that aren't named, such as most elements' outer s, or in no orbital, as between the atoms. Most metals' empty p shells aren't projected on, so their neighbours' counts and shares take in part of that weight.", "The d shell of Gd is wide enough to take in part of the neighbours' states, so its weight in the filled states and at the Fermi level can be too high.", "These states are calculated without spin–orbit coupling, which would split Gd 4f.", "The remaining notes are on the crystal's structure and ground state.", "r²SCAN can choose the wrong magnetic order in a metal."], "structure": {"origin_choice": 2, "cell": {"a": 3.904, "c": 9.984}, "sites": [["Gd", "2c", 0.25, 0.25, 0.2632], ["Cu", "2a", 0.75, 0.25, 0], ["As", "2b", 0.75, 0.25, 0.5], ["As", "2c", 0.25, 0.25, 0.8455]], "relaxed_in": "r²SCAN", "starting_structure": "a calculated one from the Materials Project"}, "values": {"filled_shells": {"Gd 5d": {"electrons_per_atom": 2.2, "centre_eV": null, "lower_mark_eV": null, "upper_mark_eV": -0.8}, "Gd 4f": {"electrons_per_atom": 7.1, "centre_eV": -5.17, "lower_mark_eV": -5.3, "upper_mark_eV": -5.1}, "Cu 3d": {"electrons_per_atom": 9.7, "centre_eV": -3.0, "lower_mark_eV": -4.2, "upper_mark_eV": -1.6}, "As 4s": {"electrons_per_atom": 1.6, "centre_eV": -11.02, "lower_mark_eV": -12.6, "upper_mark_eV": -6.2}, "As 4p": {"electrons_per_atom": 3.7, "centre_eV": -3.19, "lower_mark_eV": -6.0, "upper_mark_eV": -0.8}}, "states_at_the_fermi_level_per_eV_per_atom": 0.22, "mean_states_per_eV_per_atom_in_ranges_from_the_fermi_level": {"−1.5 to 0 eV": 0.54, "−0.3 to 0 eV": 0.23, "0 to 0.3 eV": 0.19, "0 to 1.5 eV": 0.17}, "shares_at_the_fermi_level_percent": {"As 4p": 59, "Gd 5d": 16, "Cu 3d": 12, "As 4s": 5, "Gd 4f": 4, "the rest": 3}, "states_at_the_fermi_level_per_eV_per_atom_of_its_element": {"Gd 5d": 0.14, "Gd 4f": 0.034, "Cu 3d": 0.11, "As 4s": 0.022, "As 4p": 0.26}}, "ground_state": {"method": "r²SCAN", "program": "our DFT code", "energy_above_hull_meV_per_atom": 0, "magnetic_order": "antiferromagnetic"}, "notes_on_the_results": {"notes": ["Part of Gd 5d lies far down, among the s bands, which pull its lower mark down to −10.1 eV, and can pull its centre too, which comes out at −3.23 eV, so neither is given as a value.", "Within 1.5 eV of the Fermi level the density of states, per eV and atom and averaged over about 0.1 eV, is highest (0.93) at the lower end of that range. Within 1.5 eV of the Fermi level it is lowest (0.11) at +0.60 eV."]}, "run_times": {"this_property": ["Our DFT code, r²SCAN single point with density of states (16 atoms, 243 k-points, 1,156-point k-mesh for the density of states, spin-polarised): 54 s on 16 vCPUs (AMD EPYC)."]}}